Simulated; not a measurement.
{"material": "amorphous SiO₂/largely crystalline HfO₂ with an oxide layer of 75% Al and 25% Ti", "family": "dipole layers between amorphous silica and largely crystalline hafnia", "design": {"dopant": "Al", "codopant": "Ti", "share": 25}, "added_cations_1e14_per_cm2": {"Al": 5.44, "Ti": 1.81}, "method": "Learned potentials made this structure. NEP89 quenched the two films, and PET-MAD relaxed them, and then, with every mass set to 25 u, melted the middle of the stack at 5000 K, held it at 3200 K for 4.5 ps, cooled it to 1400 K in 9 ps and then to 100 K, and relaxed it. r²SCAN at 500 eV (PAW, Γ point, dipole correction) then relaxed it for up to 12 steps, towards 0.12 eV/Å. Atoms tagged 0 stayed where the potentials put them, and those tagged 2 moved as one body. The undoped stacks' and crystalline oxides' values were calculated beforehand in the DFT code, with the same PAW files. A threshold shift is the vacuum step of a blank, which is the same stack with a layer of HfO₂, less this stack's.", "check_against_measurements": "This method missed its check: for six elements, differences between mean shifts were 0.32 V off, where 0.25 was allowed and predicting no change gives 0.44. That supports a large change's direction, and not its size. The other quantities are unchecked. Measured with Al alone, in other stacks: +40 mV for each 10¹⁴/cm² (Suarez-Segovia et al., IEEE Electron Device Letters), and +0.12 V for 0.56 nm of its oxide (Zheng et al., IEEE Transactions on Electron Devices, 2022). Measured with Ti alone, in other stacks: about +0.25 V for 1 nm of its oxide (Maeng et al., Applied Physics Letters 96, 082905, 2010).", "limits": "There is no silicon channel, gate metal or fixed charge, and the layer was put at the interface by hand. The potentials have no explicit long-range electrostatics. PET-MAD's energies favour large dipoles more than r²SCAN's do, so it probably exaggerates differences between layers. The slab's free faces can set its gap. The melt's height is fixed by an assumed volume for each oxide, which the added thickness mostly repeats.", "note": "This is one small glass. Its step scatters from glass to glass by 0.6 to 1.2 V, depending on the layer, so only the mean of many is a prediction. A state's shares are as the DFT code divides it among the atoms, and another division would give other shares.", "zero_of_the_shifts": "The blank only adds HfO₂ to HfO₂, which should shift nothing, yet its vacuum step lies 0.26 ± 0.05 V from that of the stack with no layer, for an unknown cause. So the zero of these shifts is unsure by about that much, and those from the blank were mostly more negative than the measured ones.", "threshold_shift_of_all_cells_V": {"mean": 0.167, "standard_error": 0.069, "cells": 128, "mean_from_the_stack_with_no_layer": 0.431}, "r2SCAN": {"vacuum_step_hafnia_less_silica_eV": -1.339, "slab_gap_eV": 3.656, "highest_filled_state_shares": {"Si": 0.0, "O": 0.95, "Hf": 0.02, "Ti": 0.0, "Al": 0.03}, "lowest_empty_state_shares": {"Si": 0.0, "O": 0.25, "Hf": 0.15, "Ti": 0.61, "Al": 0.0}, "threshold_shift_V": -0.201, "largest_force_left_eV_per_angstrom": 0.099, "dopants": {"Al": {"effective_coordination_number": 4.08, "oxygen_bond_angstrom": 1.783, "share_of_its_oxygens_on_Si": 0.29, "share_of_its_oxygens_on_Hf": 0.67}, "Ti": {"effective_coordination_number": 4.14, "oxygen_bond_angstrom": 1.849, "share_of_its_oxygens_on_Si": 0.11, "share_of_its_oxygens_on_Hf": 0.78}}, "Si_O_Si_bridges": 44, "oxygens_on_one_Si": 8, "O_O_bonds": 0}, "structure_from_the_learned_potentials": {"cell_angstrom": [10.5, 10.5, 29.0], "elements": "Si O Si O O O O Si Si Si O Si Si O O O O O Si O O O Si Si O O Si O O Si Si O Si O O O O O Si O O Si O O O O O Si Si O O O O Si Si O O O O O O Si Si O O O O Si O Si O O O Hf Hf O Hf Hf O Hf Hf O O O O O O O O O Hf Hf Hf O O O O O O O Hf Hf Hf Hf O O O O Hf O O O Hf O O Hf O O O O O Hf O O O O O Hf O O O O Hf O Hf Hf Hf Hf O O O O O Hf Ti O O Al O O Al O Al Al O O O O O Al O O O Ti Al", "tags": "111110010000110110011101010101100001001110000101001011000001110010111011222111211211211111222111121211121212111112122212112122121112111112111221111111111111111111111", "positions_angstrom": [[6.46, 6.895, 9.759], [0.468, 9.746, 12.437], [1.056, 2.575, 10.246], [4.005, 1.391, 12.489], [7.22, 0.369, 9.884], [4.228, 0.771, 6.087], [3.615, 0.023, 8.442], [10.337, 6.49, 10.217], [8.544, 1.323, 6.203], [1.654, 8.799, 6.707], [7.317, 7.693, 6.184], [6.32, 3.353, 6.239], [8.134, 5.582, 11.812], [10.004, 2.692, 10.718], [10.498, 6.438, 8.628], [6.701, 6.062, 11.185], [9.018, 5.597, 10.461], [3.289, 8.769, 6.538], [4.272, 9.977, 7.057], [6.964, 8.364, 10.101], [1.707, 7.979, 14.079], [8.884, 6.306, 13.032], [1.027, 1.058, 5.918], [5.919, 3.19, 9.273], [3.034, 5.487, 8.104], [4.8, 2.633, 10.386], [7.544, 6.204, 6.827], [10.129, 8.01, 10.699], [8.376, 9.32, 8.067], [4.503, 10.39, 12.797], [8.402, 2.777, 11.155], [3.107, 3.1, 7.213], [0.102, 6.146, 7.048], [7.594, 2.522, 5.654], [7.888, 10.376, 5.787], [7.924, 1.612, 12.134], [9.104, 5.886, 6.52], [1.35, 9.315, 8.249], [3.848, 2.76, 11.713], [9.766, 10.476, 10.029], [0.919, 5.901, 11.228], [2.081, 4.222, 7.748], [1.308, 1.248, 7.524], [0.946, 4.78, 6.741], [2.177, 1.953, 5.14], [3.911, 3.938, 12.848], [8.712, 1.345, 7.847], [6.993, 9.688, 11.009], [7.343, 9.203, 6.787], [6.665, 4.953, 6.246], [5.173, 10.296, 14.242], [1.139, 9.95, 5.66], [5.593, 9.889, 11.729], [4.093, 5.652, 9.328], [8.544, 0.18, 8.971], [5.803, 9.532, 7.179], [6.145, 2.661, 7.718], [0.892, 7.412, 6.399], [7.179, 6.339, 8.406], [8.124, 3.993, 12.283], [1.299, 3.615, 9.042], [1.728, 9.514, 13.454], [2.012, 0.276, 8.635], [4.918, 3.121, 5.402], [3.47, 5.346, 10.738], [10.025, 1.533, 5.558], [1.678, 1.079, 10.001], [9.819, 9.452, 11.324], [5.334, 4.653, 9.017], [3.613, 2.255, 5.913], [4.874, 7.067, 9.401], [8.317, 9.478, 11.949], [2.075, 9.64, 22.011], [9.081, 7.969, 23.141], [0.342, 5.532, 21.533], [0.356, 6.36, 19.572], [9.094, 2.606, 20.876], [7.142, 4.824, 18.32], [9.091, 4.543, 22.038], [3.881, 5.168, 17.539], [5.551, 7.698, 19.313], [7.332, 6.724, 23.269], [4.091, 0.771, 16.703], [7.344, 1.119, 20.731], [5.58, 1.576, 22.715], [0.364, 9.004, 19.566], [6.546, 2.521, 14.662], [6.825, 0.554, 16.707], [3.706, 8.954, 19.692], [4.294, 3.666, 15.954], [3.822, 0.241, 22.548], [7.324, 0.24, 22.56], [5.579, 7.977, 23.135], [9.689, 8.203, 14.905], [3.832, 3.594, 20.524], [0.036, 1.586, 16.942], [3.42, 5.878, 15.611], [3.834, 9.163, 23.851], [5.735, 6.409, 17.752], [9.082, 1.573, 22.731], [0.374, 0.471, 18.625], [0.161, 6.621, 13.935], [3.8, 0.328, 18.801], [3.842, 5.535, 21.531], [7.264, 3.709, 20.242], [2.081, 1.577, 22.713], [7.388, 6.348, 19.668], [2.07, 7.07, 21.334], [5.53, 9.55, 16.029], [3.914, 1.082, 20.75], [7.371, 8.896, 19.687], [0.754, 6.299, 15.776], [2.093, 2.626, 20.913], [5.592, 4.549, 22.028], [9.226, 4.398, 18.554], [0.321, 0.239, 22.558], [5.572, 7.069, 21.329], [3.832, 6.722, 23.272], [5.585, 1.454, 18.93], [0.327, 9.159, 23.86], [5.502, 9.421, 18.137], [7.274, 0.225, 18.717], [7.321, 9.162, 23.86], [3.845, 6.269, 19.555], [2.091, 4.547, 22.03], [0.332, 6.718, 23.278], [0.351, 3.577, 20.55], [7.347, 5.533, 21.531], [0.179, 1.052, 20.697], [8.961, 1.668, 18.881], [9.048, 9.633, 17.838], [5.581, 9.642, 21.999], [5.809, 2.39, 16.455], [3.566, 8.733, 15.905], [0.395, 5.403, 17.603], [9.14, 7.88, 19.402], [5.553, 2.575, 20.857], [2.078, 7.972, 23.14], [1.952, 2.928, 14.915], [5.376, 3.896, 18.175], [2.1, 1.549, 19.104], [9.085, 7.066, 21.333], [9.075, 9.636, 22.014], [2.058, 7.841, 19.402], [3.113, 4.193, 14.586], [1.984, 9.984, 17.713], [7.411, 3.128, 9.92], [2.247, 4.98, 11.87], [7.569, 3.249, 17.045], [3.134, 9.53, 12.645], [2.404, 7.311, 15.786], [9.549, 2.269, 14.319], [9.27, 2.899, 17.498], [2.694, 10.294, 16.117], [1.714, 0.035, 14.708], [2.182, 7.087, 17.594], [10.216, 3.951, 16.342], [2.091, 4.458, 17.98], [1.738, 5.261, 13.532], [7.976, 2.394, 13.718], [9.119, 6.979, 17.553], [7.04, 8.308, 15.853], [2.158, 3.108, 11.398], [8.749, 8.387, 16.352], [0.322, 2.543, 15.413]]}, "structure_after_r2SCAN": {"cell_angstrom": [10.5, 10.5, 29.0], "elements": "Si O Si O O O O Si Si Si O Si Si O O O O O Si O O O Si Si O O Si O O Si Si O Si O O O O O Si O O Si O O O O O Si Si O O O O Si Si O O O O O O Si Si O O O O Si O Si O O O Hf Hf O Hf Hf O Hf Hf O O O O O O O O O Hf Hf Hf O O O O O O O Hf Hf Hf Hf O O O O Hf O O O Hf O O Hf O O O O O Hf O O O O O Hf O O O O Hf O Hf Hf Hf Hf O O O O O Hf Ti O O Al O O Al O Al Al O O O O O Al O O O Ti Al", "tags": "111110010000110110011101010101100001001110000101001011000001110010111011222111211211211111222111121211121212111112122212112122121112111112111221111111111111111111111", "positions_angstrom": [[6.44, 6.908, 9.735], [0.402, 9.673, 12.378], [1.027, 2.574, 10.231], [3.903, 1.381, 12.447], [7.188, 0.377, 9.826], [4.228, 0.771, 6.087], [3.615, 0.023, 8.442], [10.276, 6.499, 10.208], [8.544, 1.323, 6.203], [1.654, 8.799, 6.707], [7.317, 7.693, 6.184], [6.32, 3.353, 6.239], [8.093, 5.548, 11.788], [9.982, 2.686, 10.725], [10.498, 6.438, 8.628], [6.685, 6.052, 11.14], [9.032, 5.505, 10.467], [3.289, 8.769, 6.538], [4.272, 9.977, 7.057], [6.932, 8.374, 10.082], [1.714, 7.907, 13.942], [8.813, 6.301, 13.0], [1.027, 1.058, 5.918], [5.905, 3.192, 9.264], [3.034, 5.487, 8.104], [4.777, 2.623, 10.361], [7.544, 6.204, 6.827], [9.922, 7.998, 10.643], [8.376, 9.32, 8.067], [4.414, 10.372, 12.689], [8.372, 2.775, 11.137], [3.107, 3.1, 7.213], [0.102, 6.146, 7.048], [7.594, 2.522, 5.654], [7.888, 10.376, 5.787], [7.835, 1.595, 12.062], [9.104, 5.886, 6.52], [1.35, 9.315, 8.249], [3.817, 2.759, 11.679], [9.742, 10.491, 10.042], [0.889, 6.044, 11.277], [2.081, 4.222, 7.748], [1.308, 1.248, 7.524], [0.946, 4.78, 6.741], [2.177, 1.953, 5.14], [3.921, 3.931, 12.805], [8.712, 1.345, 7.847], [6.93, 9.716, 10.957], [7.343, 9.203, 6.787], [6.665, 4.953, 6.246], [5.087, 10.203, 14.124], [1.139, 9.95, 5.66], [5.499, 9.937, 11.596], [4.088, 5.666, 9.319], [8.544, 0.18, 8.971], [5.803, 9.532, 7.179], [6.145, 2.661, 7.718], [0.892, 7.412, 6.399], [7.179, 6.339, 8.406], [8.074, 3.969, 12.28], [1.275, 3.618, 9.031], [1.694, 9.445, 13.343], [2.012, 0.276, 8.635], [4.918, 3.121, 5.402], [3.44, 5.388, 10.722], [10.025, 1.533, 5.558], [1.663, 1.084, 9.996], [9.717, 9.437, 11.307], [5.321, 4.658, 9.023], [3.613, 2.255, 5.913], [4.86, 7.082, 9.363], [8.223, 9.509, 11.941], [1.998, 9.55, 21.862], [9.004, 7.878, 22.992], [0.264, 5.442, 21.384], [0.278, 6.282, 19.423], [9.017, 2.522, 20.737], [7.067, 4.731, 18.18], [9.013, 4.452, 21.889], [3.795, 5.078, 17.435], [5.486, 7.605, 19.168], [7.254, 6.633, 23.12], [4.039, 0.677, 16.574], [7.263, 1.021, 20.58], [5.502, 1.486, 22.566], [0.299, 8.928, 19.438], [6.401, 2.448, 14.562], [6.752, 0.463, 16.569], [3.629, 8.866, 19.558], [4.148, 3.544, 15.911], [3.745, 0.151, 22.399], [7.246, 0.15, 22.411], [5.501, 7.887, 22.986], [9.718, 8.214, 14.792], [3.751, 3.506, 20.385], [-0.031, 1.519, 16.816], [3.376, 5.785, 15.506], [3.756, 9.073, 23.702], [5.65, 6.334, 17.607], [9.004, 1.482, 22.582], [0.307, 0.399, 18.49], [0.145, 6.593, 13.794], [3.73, 0.235, 18.668], [3.764, 5.445, 21.382], [7.194, 3.622, 20.101], [2.003, 1.486, 22.564], [7.308, 6.266, 19.519], [1.993, 6.98, 21.185], [5.49, 9.448, 15.9], [3.849, 0.992, 20.602], [7.309, 8.813, 19.544], [0.699, 6.246, 15.633], [2.014, 2.538, 20.772], [5.514, 4.459, 21.879], [9.148, 4.338, 18.405], [0.243, 0.148, 22.409], [5.495, 6.979, 21.18], [3.754, 6.631, 23.123], [5.514, 1.378, 18.768], [0.25, 9.068, 23.711], [5.436, 9.334, 18.006], [7.212, 0.138, 18.576], [7.244, 9.071, 23.711], [3.77, 6.18, 19.414], [2.013, 4.456, 21.881], [0.254, 6.628, 23.129], [0.271, 3.493, 20.413], [7.269, 5.443, 21.382], [0.102, 0.968, 20.55], [8.887, 1.611, 18.746], [8.994, 9.59, 17.72], [5.503, 9.551, 21.85], [5.7, 2.296, 16.375], [3.516, 8.64, 15.796], [0.317, 5.339, 17.45], [9.083, 7.806, 19.262], [5.473, 2.488, 20.704], [2.0, 7.882, 22.991], [1.853, 2.824, 14.74], [5.3, 3.819, 18.08], [2.037, 1.467, 18.969], [9.007, 6.975, 21.184], [8.998, 9.546, 21.865], [1.982, 7.757, 19.266], [3.039, 4.096, 14.508], [1.918, 9.906, 17.579], [7.4, 3.151, 9.898], [2.206, 5.012, 11.821], [7.486, 3.149, 16.92], [3.06, 9.505, 12.477], [2.366, 7.22, 15.656], [9.421, 2.14, 14.252], [9.197, 2.832, 17.36], [2.65, 10.201, 15.996], [1.69, -0.037, 14.589], [2.118, 7.005, 17.457], [10.144, 3.882, 16.196], [1.995, 4.384, 17.863], [1.684, 5.183, 13.477], [7.856, 2.334, 13.661], [9.094, 6.954, 17.395], [7.019, 8.239, 15.709], [2.134, 3.142, 11.36], [8.728, 8.374, 16.209], [0.234, 2.46, 15.282]]}, "run_times": ["melt and quench of 2 cells with the learned potential PET-MAD, 64 runs (165 atoms): 2,324 to 6,083 s each on 4 vCPUs (AMD EPYC, Intel Xeon).", "r²SCAN relaxation, 128 runs (165 atoms): 109 to 715 s each on 16 vCPUs (AMD EPYC, Intel Xeon).", "HSE06 single point, 4 runs (165 atoms): 461 to 932 s each on 16 vCPUs (AMD EPYC, Intel Xeon)."]}